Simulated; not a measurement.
{"formula": "Zr2Co3CuAl2", "space_group": "P3m1", "property": "altermagnetism and spin splitting", "method": {"name": "r²SCAN", "program": "dft", "known_error": "Its classing of a given order agreed with a second analysis for all 137 antiferromagnets in our tests, so it is as sure as the calculated order and structure."}, "notes": ["The remaining notes are on the crystal's structure and ground state.", "r²SCAN puts the magnetic metals Cr, Fe and Co too low in energy beside many of their compounds, so one that has been made can seem unstable, most of all where that element is among its competing phases.", "r²SCAN can give a metal moments that are too large, or that the real one lacks, and can choose the wrong order."], "caution": "The crystal's structure or ground state is in some doubt; see the notes after the results.", "values": {"is_altermagnet": false, "largest_spin_moment_within_a_sphere_μB": 1.39}, "structure": {"cell": {"a": 4.166, "c": 7.932}, "sites": [["Zr", "1a", 0, 0, 0], ["Zr", "1b", "1/3", "2/3", 0.4834], ["Co", "1a", 0, 0, 0.341], ["Co", "1a", 0, 0, 0.6451], ["Co", "1b", "1/3", "2/3", 0.1486], ["Cu", "1b", "1/3", "2/3", 0.826], ["Al", "1c", "2/3", "1/3", 0.2358], ["Al", "1c", "2/3", "1/3", 0.7332]], "relaxed_in": "r²SCAN", "starting_structure": "a calculated one from the Open Quantum Materials Database"}, "ground_state": {"method": "r²SCAN", "program": "dft", "energy_above_hull_meV_per_atom": 114, "magnetic_order": "antiferromagnetic"}, "notes_on_the_results": {"notes": ["In the calculated order, spins are parallel out to 2.41 Å, and opposed in 1/3 of the Co1–Co3 pairs at 2.85 Å. An element's sites are numbered as they come in the structure. The real crystal's pattern can be another.", "It isn't an altermagnet, since a translation takes one spin's atoms to the other's, which makes the two spins' bands the same at every k-point. None of the orders that were searched is one.", "The remaining notes are on the crystal's structure and ground state.", "In its magnetic order, a distortion strains the crystal by up to 0.2%, which is averaged out in the structure that is given."]}}